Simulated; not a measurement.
{"formula": "Ca3In2Sn", "space_group": "Cmmm", "property": "plasma frequency and Fermi velocity", "method": {"name": "r²SCAN", "program": "The DFT code and BoltzTraP2 26.3.1", "known_error": "In our tests on 28 metals, its plasma frequencies missed the measured ones by 13% in the median and were mostly too high, most of all in the magnets Fe and FeSn, at 1.7 and 2.6 times the measured."}, "notes": ["BoltzTraP2 interpolated the bands from 513 irreducible k-points. The sums over the Fermi surface are at 300 K, without spin–orbit coupling. The plasma frequency is Drude's, unscreened. All electrons are taken to have one mean free path λ, which isn't calculated. Correlations that make electrons heavier are left out."], "values": {"plasma_frequency_eV": 4.19, "rms_fermi_velocity_1e5_m_per_s": 8.64, "resistivity_times_mean_free_path_1e-16_ohm_m2": 25.7, "lowest_plasma_frequency_eV": 3.01, "highest_plasma_frequency_eV": 5.61, "resistivity_times_mean_free_path_along_best_axis_1e-16_ohm_m2": 15.4, "resistivity_times_mean_free_path_along_worst_axis_1e-16_ohm_m2": 44.5}, "structure": {"cell": {"a": 5.476, "b": 16.784, "c": 3.7}, "sites": [["Ca", "2a", 0, 0, 0], ["Ca", "4i", 0, 0.34, 0], ["In", "4j", 0, 0.1794, 0.5], ["Sn", "2c", 0.5, 0, 0.5]], "relaxed_in": "r²SCAN", "starting_structure": "a calculated one from the Alexandria database"}, "ground_state": {"method": "r²SCAN", "program": "dft", "energy_above_hull_meV_per_atom": 64, "magnetic_order": "none"}, "notes_on_the_results": {"notes": ["The plasma frequency is 5.61 eV along c, 3.47 along a and 3.01 along b, with a root mean square of 4.19. On their own k-mesh, these sums have 0.25 states per eV and atom at the Fermi level.", "The resistivity times λ is 15.4 × 10⁻¹⁶ Ω m² along c, 34.2 along a and 44.5 along b, with a harmonic mean of 25.7."]}, "run_times": {"this_property": ["r²SCAN single point with band energies (6 atoms, 288 k-points, bands at 85 k-points): 18 s on 4 vCPUs (AMD EPYC).", "r²SCAN single point with band energies, 4 runs (6 atoms, 288 k-points): from 9 s (bands at 513 k-points) to 14 s (bands at 320 k-points) on 16 vCPUs (AMD EPYC), summing to 49 s.", "BoltzTraP2, band interpolation and Boltzmann transport, 3 runs (6 atoms, 5 bands): from 7 s (513 irreducible k-points) to 11 s (85 irreducible k-points) on 4 vCPUs (AMD EPYC), summing to 28 s.", "Together these used 16 vCPU-minutes."]}}